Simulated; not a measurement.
{"formula": "MgNiIrIn", "space_group": "F-43m", "property": "plasma frequency and Fermi velocity", "method": {"name": "r²SCAN", "program": "The DFT code and BoltzTraP2 26.3.1", "known_error": "In our tests on 28 metals, its plasma frequencies missed the measured ones by 13% in the median and were mostly too high, most of all in the magnets Fe and FeSn, at 1.7 and 2.6 times the measured."}, "notes": ["BoltzTraP2 interpolated the bands from 168 irreducible k-points. The sums over the Fermi surface are at 300 K, without spin–orbit coupling, averaged over magnetic domains. The plasma frequency is Drude's, unscreened. All electrons are taken to have one mean free path λ, which isn't calculated. Correlations that make electrons heavier are left out.", "These are the figures of the magnetic order that is given, and can change much with that order.", "The remaining notes are on the crystal's structure and ground state.", "r²SCAN can give a metal moments that are too large, or that the real one lacks, and can choose the wrong order."], "caution": "The crystal's structure or ground state is in some doubt; see the notes after the results.", "structure": {"cell": {"a": 6.25}, "sites": [["Mg", "4a", 0, 0, 0], ["Ni", "4c", 0.25, 0.25, 0.25], ["Ir", "4d", 0.75, 0.75, 0.75], ["In", "4b", 0.5, 0.5, 0.5]], "relaxed_in": "r²SCAN", "starting_structure": "a calculated one from the Alexandria database"}, "values": {"plasma_frequency_eV": 4.25, "rms_fermi_velocity_1e5_m_per_s": 5.27, "resistivity_times_mean_free_path_1e-16_ohm_m2": 17.6}, "ground_state": {"method": "r²SCAN", "program": "dft", "energy_above_hull_meV_per_atom": 51, "magnetic_order": "antiferromagnetic", "kind_of_order_is_decided_in_this_method": false}, "notes_on_the_results": {"notes": ["On their own k-mesh, these sums have 0.38 states per eV and atom at the Fermi level.", "The remaining notes are on the crystal's structure and ground state.", "The magnetic order is undecided, since the lowest states are too close to rank with confidence.", "In its magnetic order, a distortion strains the crystal by up to 0.6%, which is averaged out in the structure that is given."]}, "run_times": {"this_property": ["r²SCAN single point with band energies, 3 runs (8 atoms, 1,728 k-points, spin-polarised): from 22 s (bands at 72 k-points) to 44 s (bands at 320 k-points) on 16 vCPUs (AMD EPYC), summing to 96 s.", "BoltzTraP2, band interpolation and Boltzmann transport, 2 runs (8 atoms, 14 bands): 20 s (72 irreducible k-points) and 25 s (168 irreducible k-points) on 4 vCPUs (AMD EPYC).", "Together these used 29 vCPU-minutes."]}}